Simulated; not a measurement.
{"formula": "TlPb2CeBr8", "space_group": "P2/m", "property": "a calculation that gave no result", "of": {"calculation": "an absorption spectrum", "settings": {"gap": "HSE06", "wavelength": 589, "thickness": 500}}, "method": {"name": "an absorption spectrum, for the crystal as relaxed in r²SCAN+U (U = 1 eV on Ce)", "program": "dft"}, "notes": ["The remaining notes are on the crystal's structure and ground state.", "In our tests on UO₂, CeO₂ and CeF₃, the gap in r²SCAN+U was about 1 to 3 eV too narrow (against the measured gaps in Chen and Kaltsoyannis, J. Phys. Chem. C 126, 11426, 2022; Lukens et al., Chemical Science, 2023; and Itoh et al., Journal of Luminescence, 2009).", "With spin–orbit coupling a gap in r²SCAN+U is usually too narrow, so it needn't be nearer the real one than the gap without.", "r²SCAN+U can choose the wrong magnetic order, or give one to a crystal that really has none."], "caution": "The crystal's structure or ground state is in some doubt; see the notes after the results.", "structure": {"cell": {"a": 6.908, "b": 9.245, "c": 7.244, "beta": 90.63}, "sites": [["Tl", "1a", 0, 0, 0], ["Pb", "2l", 0.5, 0.2454, 0.5], ["Ce", "1b", 0, 0.5, 0], ["Br", "2m", 0.2643, 0, 0.631], ["Br", "2n", 0.243, 0.5, 0.6659], ["Br", "4o", 0.2503, 0.275, 0.1534]], "relaxed_in": "r²SCAN+U (U = 1 eV on Ce)", "starting_structure": "a calculated one from the Alexandria database"}, "ground_state": {"method": "r²SCAN+U", "program": "dft", "energy_above_hull_meV_per_atom": 47, "magnetic_order": "ferromagnetic", "kind_of_order_is_decided_in_this_method": false}, "notes_on_the_results": {"notes": ["The electrons settled in another state when the spectrum was calculated.", "The remaining notes are on the crystal's structure and ground state.", "The magnetic order is undecided, since the lowest states are too close to rank with confidence."]}, "run_times": {"this_calculation": ["HSE06 single point with band energies (12 atoms, 20 k-points, bands at 6 k-points, spin-polarised): 21 min on 16 vCPUs (Intel Xeon).", "r²SCAN+U single point with independent-particle optics (12 atoms, 96 k-points, 1 k-point for the optics, 38 empty bands, spin-polarised): 2.8 min on 16 vCPUs (Intel Xeon).", "Together these used 6.3 vCPU-hours."]}}